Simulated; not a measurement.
{"formula": "Nd6Si4S17", "space_group": "P-1", "property": "Bader charges", "method": {"name": "r²SCAN, with Bader's analysis of the density", "program": "our DFT code", "known_error": "In our tests on ten compounds of lanthanides with 4f in the core, our DFT code's charge on the lanthanide was 0.03 to 0.08 e higher than VASP's, and no other element's differed by more."}, "notes": ["Sites are numbered by element in the order of the structure's list, and are given only where an element's atoms differ by 0.05 e or more.", "A Bader charge is not an oxidation state: in a salt it's usually smaller, and in an alloy it also counts how the atoms share the space.", "Our own script averages the atoms' charges, and gives any maximum of the density on a bond between two like atoms of a non-metal or metalloid to those atoms.", "The remaining notes are on the crystal's structure and ground state.", "Nd is calculated as trivalent, with its 4f electrons held in the core, so their moment and levels are left out. Its PAW file is pslibrary's, regenerated with an added f projector that was set by agreement with VASP.", "The gap in r²SCAN is usually too narrow, but the 4f levels that are left out, above all Pr's and Tb's, can really lie inside a wide gap, and make the real one narrower still."], "structure": {"cell": {"a": 8.988, "b": 9.967, "c": 14.271, "alpha": 82, "beta": 87.27, "gamma": 89.18}, "sites": [["Nd", "2i", 0.0153, 0.2665, 0.4635], ["Nd", "2i", 0.0861, 0.5799, 0.1657], ["Nd", "2i", 0.1054, 0.8848, 0.8154], ["Nd", "2i", 0.3348, 0.9108, 0.3424], ["Nd", "2i", 0.366, 0.5624, 0.6766], ["Nd", "2i", 0.4486, 0.2381, 0.0018], ["Si", "2i", 0.232, 0.9388, 0.0992], ["Si", "2i", 0.2497, 0.0006, 0.5837], ["Si", "2i", 0.2497, 0.5597, 0.9229], ["Si", "2i", 0.278, 0.5565, 0.3931], ["S", "2i", 0.011, 0.8737, 0.1152], ["S", "2i", 0.0158, 0.9942, 0.6219], ["S", "2i", 0.0409, 0.6491, 0.9518], ["S", "2i", 0.0643, 0.6431, 0.72], ["S", "2i", 0.1102, 0.7007, 0.3439], ["S", "2i", 0.1851, 0.4794, 0.5303], ["S", "2i", 0.2494, 0.1144, 0.1682], ["S", "2i", 0.2553, 0.3838, 0.852], ["S", "2i", 0.2986, 0.8078, 0.5417], ["S", "2i", 0.3093, 0.4132, 0.2995], ["S", "2i", 0.3053, 0.1339, 0.4606], ["S", "2i", 0.3204, 0.9824, 0.9569], ["S", "2i", 0.3406, 0.5007, 0.0565], ["S", "2i", 0.3541, 0.032, 0.7069], ["S", "2i", 0.3693, 0.7826, 0.1661], ["S", "2i", 0.3806, 0.7121, 0.8386], ["S", "2i", 0.484, 0.653, 0.3985]], "relaxed_in": "r²SCAN", "starting_structure": "a calculated one from the Materials Project"}, "values": {"mean_charges_e": {"Nd": 2.02, "Si": 2.71, "S": -1.35}, "charges_of_unlike_sites_e": {"S1": -1.36, "S2": -1.39, "S3": -1.35, "S4": -1.25, "S5": -1.36, "S6": -1.36, "S7": -1.38, "S8": -1.36, "S9": -1.36, "S10": -1.35, "S11": -1.35, "S12": -1.36, "S13": -1.35, "S14": -1.35, "S15": -1.36, "S16": -1.36, "S17": -1.32}, "mean_basin_volumes_Å3": {"Nd": 19.4, "Si": 5.4, "S": 29.0}}, "ground_state": {"method": "r²SCAN", "program": "our DFT code", "energy_above_hull_meV_per_atom": 9, "magnetic_order_without_4f_moments": "none"}, "run_times": {"this_property": ["Our DFT code, r²SCAN single point with Bader charges (54 atoms, 36 k-points): 79 s on 16 vCPUs (AMD EPYC)."]}}